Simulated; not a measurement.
{"formula": "Sc0.233Y0.767Ge", "space_group": "Cmcm", "property": "random alloy", "of": {"alloy": "Sc1-xYxGe", "x": 0.767}, "method": {"name": "r²SCAN on a special quasirandom cell of 60 atoms, at 0 K and without the entropy of mixing", "program": "The DFT code, and icet 4.0 for the arrangement", "known_error": "We have no test on such alloys, and in our tests on eight alloys of two metals, the mixing energy missed the measured or fitted one by 17 meV per atom on average, and by 48 in Cu–Au."}, "notes": ["Neither end member was found to have moments, and the cell was calculated without spin.", "The formation energy is relative to hcp Sc (ferromagnetic in r²SCAN, unlike the real metal; the moments lower that metal by about 40 meV per Sc atom), hcp Y (ferromagnetic in r²SCAN, unlike the real metal; the moments lower that metal by about 40 meV per Y atom) and diamond Ge."], "values": {"mixing_energy_meV_per_atom": 17.3, "interaction_parameter_eV_per_shared_site": 0.194, "formation_energy_eV_per_atom": -0.941, "density_g_per_cm3": 5.73, "volume_Å3_per_atom": 21.91, "volume_above_vegards_law_percent": 0.4}, "structure": {"cell": {"a": 4.226, "b": 10.596, "c": 3.915}, "sites": [[{"Sc": 0.233, "Y": 0.767}, "4c", 0, 0.1378, 0.25], ["Ge", "4c", 0, 0.414, 0.25]], "relaxed_in": "r²SCAN", "starting_structure": "one between the relaxed ScGe and YGe, both begun in the structure of ScGe, which is a calculated one from the Materials Project"}, "ground_state": {"method": "r²SCAN", "program": "dft", "energy_above_hull_meV_per_atom": 19}, "notes_on_the_results": {"notes": ["The mixing energy takes the end members on the cell's own k-points, and would be 17.5 meV per atom with them on their usual meshes. In our tests on small cells of metals, the k-points left errors of up to 4 meV per atom in the mixing energy.", "The structure is the supercell's average, in ScGe's symmetry, and the atoms lie up to 0.13 Å from its sites. A learned potential took the relaxation's first steps, and DFT finished it."]}, "run_times": {"this_property": ["r²SCAN single point, 14 runs: from 4 s (4 atoms, 400 k-points, light settings) to 13 s (8 atoms, 210 k-points, spin-polarised, light settings) on 4 vCPUs, summing to 2.1 min.", "r²SCAN single point, 5 runs: from 7 s (8 atoms, 256 k-points, spin-polarised, light settings) to 4.3 min (60 atoms, 80 k-points) on 16 vCPUs (AMD EPYC), summing to 5.1 min.", "r²SCAN relaxation, 2 runs (4 atoms, 5 steps): 6 s (480 k-points) and 15 s (400 k-points) on 4 vCPUs (AMD EPYC).", "r²SCAN relaxation, 3 runs (5 steps): from 9 s (4 atoms, 2,880 k-points) to 3.4 min (60 atoms, 36 k-points) on 16 vCPUs (AMD EPYC), summing to 3.8 min.", "r²SCAN single point with band energies, 2 runs (4 atoms): 14 s (480 k-points, bands at 401 k-points) and 25 s (576 k-points, bands at 462 k-points) on 4 vCPUs.", "The learned potential PET-MAD, first guess at the structure, which DFT may not use (4 atoms): 10 s on 4 vCPUs (AMD EPYC).", "The learned potential PET-MAD, relaxations of the shaken end members, with the choice of their supercell (60 atoms): 24 s on 4 vCPUs (Intel Xeon).", "icet and the learned potential PET-MAD, search for a special quasirandom structure, and its relaxation to start DFT from (60 atoms): 24 s on 4 vCPUs (Intel Xeon).", "Together these used 2.6 vCPU-hours.", "Its runs, timed or not, include those on its pure end members."]}}